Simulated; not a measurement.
{"formula": "GaAl2As3", "space_group": "Cc", "property": "point defect", "of": {"defect": "Cr on Ga's site"}, "method": {"name": "HSE06 supercell at one k-point, with the atoms held where r²SCAN left them after a search in PBEsol, and corrected for its size", "program": "VASP 6.6.1, with our DFT code for the band gap and the permittivities, and pydefect 0.10.1 for the correction", "known_error": "Twelve levels of V to Ni in five semiconductors, none an oxide or halide, lay 0.2 eV too near the valence band on average and up to 0.75."}, "notes": ["VASP then ran HSE06 on five of the defect's structures and on the perfect cell, with the atoms held. Those are the states that were stable in r²SCAN or might become so, with any other spin that lay lowest in PBEsol but that neither of the two could hold, and the hybrid hasn't tested any other charge. The valence-band top is the perfect cell's highest level, moved by r²SCAN's step from its k-point to the true top, and the gap of 2.1 eV is HSE06's by our DFT code.", "Only the nearest neighbours are listed, so longer bonds may be left out.", "The remaining notes are on the crystal's structure and ground state.", "The gap in r²SCAN is typically 20 to 30% too narrow, by our tests."], "caution": "Some of these results are doubtful; see the notes after them.", "values": {"host_band_gap_eV": 2.08, "stable_charges": [1, 0, -1, -2], "transition_levels": [{"charges": "+1/0", "above_valence_band_eV": 0.13, "below_conduction_band_eV": 1.94}, {"charges": "0/-1", "above_valence_band_eV": 0.92, "below_conduction_band_eV": 1.16}, {"charges": "-1/-2", "above_valence_band_eV": 1.95, "below_conduction_band_eV": 0.13}]}, "structure": {"cell": {"a": 6.948, "b": 12.043, "c": 6.948, "beta": 109.41}, "sites": [["Ga", "4a", 0, 0.0831, 0], ["Al", "4a", 0.0001, 0.2499, 0.4999], ["Al", "4a", 0.4993, 0.0834, 0.4999], ["As", "4a", 0.3745, 0.4166, 0.1248], ["As", "4a", 0.3749, 0.2501, 0.6251], ["As", "4a", 0.3752, 0.0834, 0.125]], "relaxed_in": "r²SCAN", "starting_structure": "a calculated one from the Alexandria database"}, "ground_state": {"method": "r²SCAN", "program": "our DFT code", "energy_above_hull_meV_per_atom": 3, "magnetic_order": "none"}, "notes_on_the_results": {"notes": ["Charges from +3 to −3 were calculated, in a supercell of 48 atoms whose images lie 10.6 Å apart. There, at one mean-value k-point, away from Γ, VASP relaxed 36 defect structures with PBEsol, and then, with r²SCAN, the best at each charge that the defect held. A relaxation stops, often at its first step in the second functional, once it is predicted to gain under 4 meV more in the first or 8 meV in the second, and that gain is counted. One that runs out of steps may have up to 50 meV left. The size correction (after Kumagai and Oba) uses a static permittivity of 11.2.", "As the Fermi level rises through the gap, the defect's charge goes from +1 to 0, then −1, then −2. (+1/0) lies 0.13 eV above the valence-band top and 1.94 eV below the conduction-band bottom. (0/−1) lies 0.92 eV above the valence-band top and 1.16 eV below the conduction-band bottom. (−1/−2) lies 1.95 eV above the valence-band top and 0.13 eV below the conduction-band bottom.", "Counting from the valence-band top, the study from r²SCAN's energies, in the same gap, has (+1/0) at 0.36 eV; (0/−1) at 1.15 eV; (−1/−2) at 1.89 eV.", "At a charge of +1, with two unpaired electrons and 78% of the atoms' spin on one Cr, it has 4 As at 2.43 Å, where Ga had 4 As at 2.46 Å. At a charge of 0, with three unpaired electrons and 86% of the atoms' spin on one Cr, it has 4 As at 2.46 Å, where Ga had 4 As at 2.46 Å. At a charge of −1, with four unpaired electrons and 93% of the atoms' spin on one Cr, it has 4 As at 2.49 Å, where Ga had 4 As at 2.46 Å. At a charge of −2, with five unpaired electrons and 93% of the atoms' spin on one Cr, it has 4 As at 2.50 Å, where Ga had 4 As at 2.46 Å.", "In HSE06 some of the charge is in a band at a charge of +3, so that state is left out.", "At a charge of +1 at least one starting structure didn't settle, or rearranged the whole cell, and is left out. Where Cr has a partly filled d or f shell, its levels are less sure, since its structures and spins come from semilocal functionals, and a hybrid too can misplace such a shell. That near the conduction-band bottom, and at so high a charge, (−1/−2) may not lie in the gap at all, given the error of the correction for the cell's size."]}, "run_times": {"this_property": ["Our DFT code, r²SCAN single point (12 atoms, 36 k-points): 12 s on 4 vCPUs (AMD EPYC).", "Our DFT code, HSE06 single point with band energies (12 atoms, 36 k-points, bands at 1 k-point): 69 s on 16 vCPUs (AMD EPYC).", "Our DFT code, r²SCAN single point with band energies (12 atoms, 80 k-points, bands at 4 k-points): 15 s on 4 vCPUs (AMD EPYC).", "Our DFT code, r²SCAN DFPT Γ-point phonons, permittivity and Born charges with their ground state (12 atoms, 4×4×4 k-mesh, 6×6×6 k-mesh for the density and further k-points of its own for the field's response): 83 s on 16 vCPUs (AMD EPYC).", "pydefect, finite-size charge corrections, 42 runs: 2 to 3 s each on 4 vCPUs, summing to 89 s.", "Its runs, timed or not, include those on the perfect crystal, and the semilocal search for the defect's structures."]}}